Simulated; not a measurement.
{"formula": "Be2Si2As3P", "space_group": "C2", "property": "point defect", "of": {"defect": "interstitial H"}, "method": {"name": "HSE06 supercell at one k-point, with the atoms held where r²SCAN left them after a search in PBEsol, and corrected for its size", "program": "VASP 6.6.1, with our DFT code for the band gap and the permittivities, and pydefect 0.10.1 for the correction", "known_error": "Hydrogen's levels were 0.09 eV from measured ones on average in eight semiconductors."}, "notes": ["Charges from +1 to −1 were calculated, in a supercell of 48 atoms whose images lie 9.9 Å apart. There, at one mean-value k-point, away from Γ, VASP relaxed eleven defect structures with PBEsol, and then, with r²SCAN, the best at each charge that the defect held. A relaxation stops, often at its first step in the second functional, once it is predicted to gain under 4 meV more in the first or 8 meV in the second, and that gain is counted. One that runs out of steps may have up to 50 meV left. The size correction (after Kumagai and Oba) uses a static permittivity of 10.3 to 10.7 by axis.", "Only its likeliest places were calculated, so a lower one may have been missed. Only the nearest neighbours are listed, so longer bonds may be left out.", "The remaining notes are on the crystal's structure and ground state.", "The gap in r²SCAN is typically 20 to 30% too narrow, by our tests."], "structure": {"cell": {"a": 11.766, "b": 5.283, "c": 5.275, "beta": 116.52}, "sites": [["Be", "4c", 0.1219, 0, 0.8638], ["Si", "4c", 0.1232, 0.5138, 0.379], ["As", "2a", 0, 0.2419, 0], ["As", "4c", 0.25, 0.2577, 0.7682], ["P", "2b", 0, 0.7697, 0.5]], "relaxed_in": "r²SCAN", "starting_structure": "a calculated one from the Open Quantum Materials Database"}, "values": {"host_band_gap_eV": 1.6, "stable_charges": [1, -1], "transition_levels": [{"charges": "+1/-1", "above_valence_band_eV": 1.0, "below_conduction_band_eV": 0.6}]}, "ground_state": {"method": "r²SCAN", "program": "our DFT code", "energy_above_hull_meV_per_atom": 4, "magnetic_order": "none"}, "notes_on_the_results": {"notes": ["VASP then ran HSE06 on three of the defect's structures and on the perfect cell, with the atoms held. Those are the states that were stable in r²SCAN or might become so, and the hybrid hasn't tested any other charge. The valence-band top is the perfect cell's highest level, moved by r²SCAN's step from its k-point to the true top, and the gap of 1.6 eV is HSE06's by our DFT code.", "As the Fermi level rises through the gap, the defect's charge goes from +1 to −1. (+1/−1) lies 1.00 eV above the valence-band top and 0.60 eV below the conduction-band bottom. It takes more than one electron at once (negative U), and there the charge 0 lies 0.55 eV higher by a hydrogen-like estimate.", "Counting from the valence-band top, the study from r²SCAN's energies, in the same gap, has (+1/−1) at 0.97 eV.", "At a charge of +1, it has 1 P at 1.42 Å and 1 Be at 1.66 Å. At a charge of −1, it has 2 Si at 1.71 to 1.87 Å."]}, "run_times": {"this_property": ["Our DFT code, r²SCAN single point (8 atoms, 60 k-points): 9 s on 4 vCPUs (AMD EPYC).", "Our DFT code, HSE06 single point with band energies, 2 runs (8 atoms, 5×5×5 k-mesh, bands at 1 k-point): 63 to 67 s each on 16 vCPUs (AMD EPYC).", "Our DFT code, r²SCAN single point with band energies (8 atoms, 128 k-points, bands at 4 k-points): 13 s on 4 vCPUs (AMD EPYC).", "Our DFT code, r²SCAN DFPT Γ-point phonons, permittivity and Born charges with their ground state (8 atoms, 147 k-points, 9×9×9 k-mesh for the density and further k-points of its own for the field's response): 96 s on 16 vCPUs (AMD EPYC).", "pydefect, finite-size charge corrections, 13 runs: 1 to 3 s each on 4 vCPUs, summing to 26 s.", "Its runs, timed or not, include those on the perfect crystal, and the semilocal search for the defect's structures."]}}